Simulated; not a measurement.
{"material": "amorphous Zr₀.₇Ta₀.₃O₂.₁₅ on Si₃Ge", "family": "amorphous insulators on silicon, germanium and other cubic channels", "design": {"channel": "Si3Ge", "host": "Zr", "guest": "Ta", "share": 0.3, "nitrogen": 0}, "what": "one periodic stack of amorphous Zr₀.₇Ta₀.₃O₂.₁₅ and Si₃Ge(001), with two interfaces", "formula": "Ta10Zr24Ge24O89Si64", "method": "A stack is periodic, with two abrupt interfaces on Si₃Ge(001), and has no native oxide, interlayer, hydrogen or fixed charge. The insulator has just enough extra anions to take the electrons of the faces' cut bonds. The channel is an unstrained, ordered cell of eight atoms, and not a random alloy. The insulator was melted and quenched between the faces by the learned potential PET-MAD, with every mass set to 25 u, under restraints that keep the channel whole, its back bonds free of anions, the anions apart and the film unpolarised. Then r²SCAN relaxed it for up to about eight steps at one k-point, with the channel's inner planes held, and lined up the two sides by the potentials at their atoms. The insulator's edges are medians over 6 cells of the glass alone, which PET-MAD quenched and r²SCAN relaxed. They are from PBE0 with 1/ε∞ of exact exchange, in one snapshot of PET-MAD's zero-point and 300 K vibrations. The channel's edges are HSE06's at r²SCAN's lattice, with the valence edge raised as spin–orbit coupling raises r²SCAN's. The code is our DFT code, but for the channel's lattice and spin–orbit shift and the glass's ε∞, which are VASP's.", "check_against_measurements": {"summary": "This method failed its check, against internal photoemission from one group on 12 channels and photoemission from seven groups on silicon. Between channels, a change in the insulator's conduction edge over the channel's valence edge was 0.68 eV off (root mean square), where 0.5 was allowed and predicting no change gives 0.70. A change of insulator was 0.69 eV off for electrons, against 0.64, and 0.87 for holes, against 0.92. Without silica, both were about twice as far off as predicting no change. Against internal photoemission, the conduction edges of insulators other than silica lay 0.5 eV too low on silicon, on average, and 0.5 eV too high on germanium. Barriers for holes were 0.7 eV too high on average, and Al₂O₃'s and HfO₂'s on silicon 0.9 to 2.3 eV too high. Nine of the alloy channels weren't compared, SiGe among them. The channel's gap, which the barrier for electrons subtracts, is unchecked, as are the density, the permittivity and the bonds.", "properties": {}}, "caveats": ["The potential feels no long-range field, and it sets where the ions near the interface end up, and so the interface's dipole. Melting eight pairs again in r²SCAN moved their mean barriers by up to 0.7 eV, and the standard errors leave that out.", "A stack has a gap if r²SCAN gives it over 0.3 eV at its one k-point. The others are averaged in, and the mean is unsound if they are the majority.", "By our own rule, a cell is partly crystallised if its cations' strongest Bragg peak is over half a perfect crystal's. Glassy ones have 0.15 to 0.4 of it, and some lie between.", "The hybrid's gaps of these glasses can miss those of real films by about 2 eV either way. Silica's is 9.9 eV against a measured 8.9 (Afanas'ev and Stesmans, 2000)."], "against_photoemission": "This very pair wasn't compared. In the check's ZrO₂ on Si, the insulator's conduction edge over the channel's valence edge is 0.57 eV below the median of 3 series of measurements (whose values span 1.0 eV), and the barrier for holes is 0.30 eV above the median of 3 series of measurements (whose values span 0.6 eV). This design may miss by another amount.", "this_stack": {"electron_barrier_ev": null, "hole_barrier_ev": null, "r2scan_gap_at_one_k_point_ev": 1.062}, "mean_of_all_stacks": {"electron_barrier_ev": null, "hole_barrier_ev": null, "percent_with_a_gap": 90.0}, "partly_crystallised": false, "strongest_bragg_peak_of_the_cations": 0.271, "mean_atom_of_the_channel_faces": {"bonds_to_insulator_anions": 2.062, "bonds_to_insulator_cations": 0.0, "bonds_along_the_face": 0.0, "share_with_under_four_bonds": 0.0}, "largest_force_left_ev_angstrom": 0.136, "quench_ps": 13.8, "structure_from_learned_potential": {"lattice_angstrom": [[10.99, 0.0, 0.0], [0.0, 10.99, 0.0], [0.0, 0.0, 30.328]], "sites_fractional": [["Si", 0.0039, 0.0402, 0.4583], ["Si", 0.2216, 0.23, 0.455], ["Si", 0.0204, 0.5321, 0.4584], ["Si", 0.2333, 0.7298, 0.4559], ["Si", 0.5411, 0.0253, 0.453], ["Si", 0.7431, 0.2434, 0.457], ["Si", 0.5218, 0.5209, 0.455], ["Si", 0.7221, 0.7315, 0.4508], ["Ge", 0.1178, 0.378, 0.4115], ["Si", 0.3781, 0.1281, 0.4133], ["Ge", 0.1147, 0.8786, 0.4157], ["Si", 0.3751, 0.6252, 0.4098], ["Ge", 0.6239, 0.3738, 0.4105], ["Si", 0.8794, 0.141, 0.4073], ["Ge", 0.6233, 0.8749, 0.4042], ["Si", 0.8764, 0.6292, 0.4105], ["Si", 0.0018, 0.2569, 0.3616], ["Ge", 0.2511, 0.9976, 0.3664], ["Si", 0.999, 0.7537, 0.3645], ["Ge", 0.2511, 0.4987, 0.3639], ["Si", 0.4975, 0.2497, 0.3642], ["Ge", 0.7567, 0.0052, 0.3622], ["Si", 0.4944, 0.7484, 0.3618], ["Ge", 0.754, 0.4995, 0.3639], ["Si", 0.1236, 0.1264, 0.3171], ["Si", 0.3764, 0.3736, 0.3171], ["Si", 0.1236, 0.6264, 0.3171], ["Si", 0.3764, 0.8736, 0.3171], ["Si", 0.6236, 0.1264, 0.3171], ["Si", 0.8764, 0.3736, 0.3171], ["Si", 0.6236, 0.6264, 0.3171], ["Si", 0.8764, 0.8736, 0.3171], ["Si", 0.9986, 0.0014, 0.2728], ["Si", 0.2514, 0.2486, 0.2728], ["Si", 0.9986, 0.5014, 0.2728], ["Si", 0.2514, 0.7486, 0.2728], ["Si", 0.4986, 0.0014, 0.2728], ["Si", 0.7514, 0.2486, 0.2728], ["Si", 0.4986, 0.5014, 0.2728], ["Si", 0.7514, 0.7486, 0.2728], ["Ge", 0.1236, 0.3736, 0.2275], ["Si", 0.3764, 0.1264, 0.2275], ["Ge", 0.1236, 0.8736, 0.2275], ["Si", 0.3764, 0.6264, 0.2275], ["Ge", 0.6236, 0.3736, 0.2275], ["Si", 0.8764, 0.1264, 0.2275], ["Ge", 0.6236, 0.8736, 0.2275], ["Si", 0.8764, 0.6264, 0.2275], ["Si", 0.9986, 0.2486, 0.1812], ["Ge", 0.2514, 0.0014, 0.1812], ["Si", 0.9986, 0.7486, 0.1812], ["Ge", 0.2514, 0.5014, 0.1812], ["Si", 0.4986, 0.2486, 0.1812], ["Ge", 0.7514, 0.0014, 0.1812], ["Si", 0.4986, 0.7486, 0.1812], ["Ge", 0.7514, 0.5014, 0.1812], ["Si", 0.1236, 0.1264, 0.1359], ["Si", 0.3764, 0.3736, 0.1359], ["Si", 0.1236, 0.6264, 0.1359], ["Si", 0.3764, 0.8736, 0.1359], ["Si", 0.6236, 0.1264, 0.1359], ["Si", 0.8764, 0.3736, 0.1359], ["Si", 0.6236, 0.6264, 0.1359], ["Si", 0.8764, 0.8736, 0.1359], ["Si", 0.9963, 1.0, 0.091], ["Si", 0.2497, 0.2514, 0.0902], ["Si", 0.0042, 0.4993, 0.0889], ["Si", 0.2544, 0.7438, 0.0893], ["Si", 0.4972, 0.0002, 0.0917], ["Si", 0.7509, 0.249, 0.0899], ["Si", 0.4974, 0.5019, 0.0921], ["Si", 0.755, 0.7503, 0.0927], ["Ge", 0.1283, 0.3705, 0.0389], ["Si", 0.3773, 0.1284, 0.0466], ["Ge", 0.1146, 0.863, 0.0474], ["Si", 0.3864, 0.6237, 0.0418], ["Ge", 0.6031, 0.3593, 0.0475], ["Si", 0.8756, 0.1223, 0.0432], ["Ge", 0.6233, 0.8692, 0.0488], ["Si", 0.8823, 0.6335, 0.0469], ["Si", 0.0173, 0.2187, 0.9959], ["Ge", 0.2262, 0.0139, 0.0073], ["Si", 0.0046, 0.7437, 0.9945], ["Ge", 0.2988, 0.4665, 0.9919], ["Si", 0.4987, 0.2202, 0.9918], ["Ge", 0.72, 0.0137, 0.9991], ["Si", 0.5363, 0.7288, 0.9991], ["Ge", 0.7284, 0.5123, 0.0133], ["O", 0.7691, 0.2173, 0.6732], ["O", 0.3106, 0.7856, 0.4963], ["O", 0.5669, 0.8412, 0.8172], ["O", 0.346, 0.1881, 0.5696], ["O", 0.1155, 0.1133, 0.9817], ["O", 0.9343, 0.5277, 0.5933], ["Ta", 0.8463, 0.428, 0.5488], ["O", 0.3886, 0.7994, 0.6986], ["O", 0.2768, 0.5145, 0.9347], ["O", 0.7617, 0.7974, 0.8707], ["Ta", 0.7382, 0.5559, 0.7482], ["O", 0.2271, 0.1548, 0.7418], ["Zr", 0.4649, 0.9943, 0.8181], ["O", 0.6569, 0.8988, 0.6543], ["O", 0.6385, 0.67, 0.6349], ["Zr", 0.9246, 0.8677, 0.8927], ["Zr", 0.3925, 0.5899, 0.8775], ["O", 0.6601, 0.117, 0.4706], ["Ta", 0.8547, 0.3823, 0.9153], ["Zr", 0.5438, 0.5251, 0.5924], ["Zr", 0.5664, 0.7691, 0.6943], ["O", 0.4572, 0.6694, 0.5712], ["O", 0.0416, 0.7257, 0.8762], ["O", 0.5313, 0.9556, 0.5002], ["O", 0.6891, 0.2592, 0.8086], ["O", 0.848, 0.2977, 0.5934], ["O", 0.7883, 0.3108, 0.5022], ["O", 0.3578, 0.9242, 0.5846], ["O", 0.8924, 0.0488, 0.8869], ["Zr", 0.2575, 0.0631, 0.6012], ["O", 0.1238, 0.8734, 0.6596], ["O", 0.0986, 0.6551, 0.9683], ["O", 0.2792, 0.3021, 0.4963], ["O", 0.2702, 0.9489, 0.9561], ["O", 0.471, 0.0509, 0.7573], ["O", 0.5844, 0.5919, 0.722], ["Zr", 0.7595, 0.1639, 0.8594], ["O", 0.6872, 0.0903, 0.5716], ["Zr", 0.5236, 0.3422, 0.8089], ["Zr", 0.1219, 0.0497, 0.6929], ["O", 0.4361, 0.9565, 0.8885], ["O", 0.7875, 0.5136, 0.8829], ["O", 0.4786, 0.4523, 0.4997], ["Ta", 0.7244, 0.8055, 0.612], ["O", 0.0113, 0.4737, 0.9112], ["O", 0.5558, 0.2872, 0.7363], ["O", 0.5601, 0.3261, 0.5709], ["O", 0.789, 0.6728, 0.7917], ["O", 0.6308, 0.5018, 0.8031], ["Zr", 0.4173, 0.1501, 0.7034], ["Zr", 0.6508, 0.2123, 0.6139], ["O", 0.3422, 0.3083, 0.6878], ["Ta", 0.1008, 0.2338, 0.7694], ["O", 0.8506, 0.9106, 0.578], ["Zr", 0.7431, 0.8909, 0.7955], ["O", 0.1205, 0.1292, 0.4722], ["O", 0.4517, 0.1889, 0.842], ["Ta", 0.2731, 0.9034, 0.8976], ["O", 0.5321, 0.1403, 0.654], ["Ta", 0.3994, 0.3356, 0.5418], ["O", 0.5029, 0.8107, 0.9571], ["O", 0.0777, 0.1385, 0.819], ["Zr", 0.4398, 0.8252, 0.5415], ["O", 0.1076, 0.9608, 0.885], ["O", 0.9077, 0.0243, 0.4984], ["Zr", 0.2527, 0.5407, 0.7865], ["Zr", 0.7423, 0.9736, 0.5237], ["Zr", 0.3898, 0.2624, 0.9015], ["O", 0.5538, 0.6788, 0.8875], ["Zr", 0.1118, 0.864, 0.8042], ["O", 0.105, 0.639, 0.6693], ["O", 0.1139, 0.1744, 0.6393], ["O", 0.2811, 0.923, 0.8284], ["O", 0.8401, 0.604, 0.7], ["O", 0.1569, 0.7041, 0.7735], ["O", 0.7159, 0.2749, 0.9071], ["O", 0.2948, 0.0457, 0.6679], ["O", 0.9373, 0.8268, 0.9575], ["O", 0.2075, 0.536, 0.8553], ["O", 0.4757, 0.1576, 0.9424], ["Ta", 0.9921, 0.9086, 0.617], ["O", 0.9212, 0.2763, 0.8642], ["O", 0.1363, 0.9169, 0.7426], ["O", 0.9787, 0.4118, 0.6693], ["O", 0.6314, 0.1498, 0.001], ["O", 0.3569, 0.4518, 0.5797], ["O", 0.4037, 0.3451, 0.9723], ["O", 0.1267, 0.3955, 0.7803], ["O", 0.9576, 0.4872, 0.5045], ["O", 0.3908, 0.6282, 0.8161], ["O", 0.3838, 0.4082, 0.7743], ["O", 0.2774, 0.7361, 0.9006], ["O", 0.6317, 0.8398, 0.5623], ["O", 0.9447, 0.0295, 0.6557], ["Zr", 0.0505, 0.1563, 0.8873], ["O", 0.9354, 0.8848, 0.8166], ["Zr", 0.692, 0.6241, 0.8483], ["O", 0.7956, 0.3961, 0.7469], ["O", 0.6767, 0.8304, 0.7384], ["O", 0.1304, 0.6277, 0.471], ["O", 0.7134, 0.9561, 0.9436], ["O", 0.6497, 0.0182, 0.8521], ["Zr", 0.6, 0.8699, 0.9026], ["Ta", 0.1216, 0.5959, 0.907], ["Ta", 0.9566, 0.5774, 0.6531], ["O", 0.5362, 0.4487, 0.6511], ["O", 0.9921, 0.1899, 0.7231], ["O", 0.1005, 0.979, 0.578], ["O", 0.3014, 0.577, 0.72], ["O", 0.6336, 0.623, 0.9845], ["O", 0.6201, 0.6299, 0.4675], ["Zr", 0.4357, 0.4454, 0.7061], ["O", 0.7099, 0.5186, 0.5573], ["O", 0.2211, 0.2124, 0.8973], ["O", 0.8985, 0.7519, 0.6321], ["O", 0.7697, 0.813, 0.4908], ["Zr", 0.2155, 0.7494, 0.7073], ["Zr", 0.7311, 0.2218, 0.7406], ["Zr", 0.9445, 0.2458, 0.6498], ["O", 0.4624, 0.4168, 0.8703], ["O", 0.7709, 0.0607, 0.771], ["O", 0.9695, 0.2521, 0.946], ["O", 0.8136, 0.4367, 0.9714]]}, "structure_after_r2scan": {"lattice_angstrom": [[10.99, 0.0, 0.0], [0.0, 10.99, 0.0], [0.0, 0.0, 30.328]], "sites_fractional": [["Si", 0.0061, 0.0408, 0.4563], ["Si", 0.2233, 0.2285, 0.4527], ["Si", 0.0184, 0.5313, 0.4576], ["Si", 0.2305, 0.728, 0.4547], ["Si", 0.5403, 0.0249, 0.4509], ["Si", 0.7433, 0.2417, 0.4555], ["Si", 0.5235, 0.5208, 0.4554], ["Si", 0.7223, 0.7319, 0.4491], ["Ge", 0.1169, 0.3777, 0.4112], ["Si", 0.3789, 0.1281, 0.4118], ["Ge", 0.1135, 0.8774, 0.4153], ["Si", 0.3746, 0.6242, 0.4105], ["Ge", 0.6231, 0.3744, 0.4105], ["Si", 0.8806, 0.1414, 0.4067], ["Ge", 0.6223, 0.8746, 0.4031], ["Si", 0.8765, 0.6287, 0.4101], ["Si", 0.0019, 0.2569, 0.3607], ["Ge", 0.2504, 0.9972, 0.3656], ["Si", 0.9985, 0.753, 0.3638], ["Ge", 0.2513, 0.4991, 0.3634], ["Si", 0.4981, 0.2503, 0.3633], ["Ge", 0.7572, 0.0057, 0.3616], ["Si", 0.4932, 0.7468, 0.3615], ["Ge", 0.7541, 0.4995, 0.3634], ["Si", 0.1236, 0.1264, 0.3171], ["Si", 0.3764, 0.3736, 0.3171], ["Si", 0.1236, 0.6264, 0.3171], ["Si", 0.3764, 0.8736, 0.3171], ["Si", 0.6236, 0.1264, 0.3171], ["Si", 0.8764, 0.3736, 0.3171], ["Si", 0.6236, 0.6264, 0.3171], ["Si", 0.8764, 0.8736, 0.3171], ["Si", 0.9986, 0.0014, 0.2728], ["Si", 0.2514, 0.2486, 0.2728], ["Si", 0.9986, 0.5014, 0.2728], ["Si", 0.2514, 0.7486, 0.2728], ["Si", 0.4986, 0.0014, 0.2728], ["Si", 0.7514, 0.2486, 0.2728], ["Si", 0.4986, 0.5014, 0.2728], ["Si", 0.7514, 0.7486, 0.2728], ["Ge", 0.1236, 0.3736, 0.2275], ["Si", 0.3764, 0.1264, 0.2275], ["Ge", 0.1236, 0.8736, 0.2275], ["Si", 0.3764, 0.6264, 0.2275], ["Ge", 0.6236, 0.3736, 0.2275], ["Si", 0.8764, 0.1264, 0.2275], ["Ge", 0.6236, 0.8736, 0.2275], ["Si", 0.8764, 0.6264, 0.2275], ["Si", 0.9986, 0.2486, 0.1812], ["Ge", 0.2514, 0.0014, 0.1812], ["Si", 0.9986, 0.7486, 0.1812], ["Ge", 0.2514, 0.5014, 0.1812], ["Si", 0.4986, 0.2486, 0.1812], ["Ge", 0.7514, 0.0014, 0.1812], ["Si", 0.4986, 0.7486, 0.1812], ["Ge", 0.7514, 0.5014, 0.1812], ["Si", 0.1236, 0.1264, 0.1359], ["Si", 0.3764, 0.3736, 0.1359], ["Si", 0.1236, 0.6264, 0.1359], ["Si", 0.3764, 0.8736, 0.1359], ["Si", 0.6236, 0.1264, 0.1359], ["Si", 0.8764, 0.3736, 0.1359], ["Si", 0.6236, 0.6264, 0.1359], ["Si", 0.8764, 0.8736, 0.1359], ["Si", 0.9972, 0.999, 0.0914], ["Si", 0.2493, 0.2511, 0.0897], ["Si", 0.0042, 0.4985, 0.0888], ["Si", 0.2549, 0.7433, 0.0899], ["Si", 0.498, 0.9985, 0.092], ["Si", 0.7504, 0.2482, 0.09], ["Si", 0.4987, 0.4995, 0.0918], ["Si", 0.7549, 0.7502, 0.093], ["Ge", 0.1248, 0.3698, 0.0376], ["Si", 0.3781, 0.1256, 0.0468], ["Ge", 0.1167, 0.8625, 0.0477], ["Si", 0.3858, 0.6237, 0.0424], ["Ge", 0.6053, 0.3588, 0.0461], ["Si", 0.8753, 0.1211, 0.044], ["Ge", 0.623, 0.8681, 0.0487], ["Si", 0.8806, 0.632, 0.047], ["Si", 0.0154, 0.2145, 0.9963], ["Ge", 0.2273, 0.0126, 0.0077], ["Si", 0.0052, 0.7426, 0.9968], ["Ge", 0.2969, 0.4671, 0.9944], ["Si", 0.4998, 0.2173, 0.9929], ["Ge", 0.7241, 0.0105, 0.0002], ["Si", 0.5354, 0.7265, 0.9999], ["Ge", 0.728, 0.5132, 0.013], ["O", 0.7672, 0.2118, 0.6735], ["O", 0.3055, 0.7869, 0.4955], ["O", 0.5768, 0.864, 0.8113], ["O", 0.343, 0.1852, 0.5684], ["O", 0.1165, 0.1123, 0.9825], ["O", 0.9315, 0.5206, 0.5941], ["Ta", 0.8442, 0.4235, 0.5483], ["O", 0.3879, 0.7876, 0.6972], ["O", 0.2761, 0.5119, 0.9362], ["O", 0.7566, 0.7964, 0.8699], ["Ta", 0.7324, 0.5444, 0.749], ["O", 0.2269, 0.1541, 0.742], ["Zr", 0.467, 0.0102, 0.8206], ["O", 0.6447, 0.8918, 0.6507], ["O", 0.6459, 0.6631, 0.6313], ["Zr", 0.9166, 0.8624, 0.8952], ["Zr", 0.3888, 0.5944, 0.8794], ["O", 0.6602, 0.1146, 0.4688], ["Ta", 0.8513, 0.374, 0.9156], ["Zr", 0.5343, 0.5286, 0.5898], ["Zr", 0.5647, 0.7526, 0.6896], ["O", 0.4542, 0.6703, 0.5669], ["O", 0.0208, 0.7105, 0.8819], ["O", 0.5287, 0.9557, 0.4983], ["O", 0.6694, 0.2503, 0.8069], ["O", 0.8417, 0.292, 0.5938], ["O", 0.7857, 0.305, 0.5022], ["O", 0.3579, 0.9242, 0.5835], ["O", 0.8861, 0.043, 0.8845], ["Zr", 0.2546, 0.0609, 0.5999], ["O", 0.126, 0.873, 0.6584], ["O", 0.096, 0.6489, 0.9708], ["O", 0.2821, 0.3015, 0.494], ["O", 0.2643, 0.9484, 0.9549], ["O", 0.4817, 0.0759, 0.7593], ["O", 0.5808, 0.5824, 0.7231], ["Zr", 0.7546, 0.158, 0.8563], ["O", 0.6789, 0.0825, 0.5703], ["Zr", 0.5098, 0.3451, 0.8113], ["Zr", 0.1222, 0.0487, 0.6917], ["O", 0.4336, 0.9441, 0.8878], ["O", 0.7918, 0.5098, 0.8833], ["O", 0.4882, 0.4493, 0.501], ["Ta", 0.7233, 0.805, 0.6088], ["O", 0.0126, 0.4599, 0.9137], ["O", 0.5422, 0.3039, 0.7345], ["O", 0.554, 0.327, 0.5765], ["O", 0.7878, 0.6633, 0.7912], ["O", 0.6284, 0.4979, 0.8046], ["Zr", 0.4109, 0.1576, 0.7041], ["Zr", 0.6527, 0.2044, 0.6131], ["O", 0.3322, 0.3121, 0.687], ["Ta", 0.0973, 0.2302, 0.769], ["O", 0.8496, 0.9101, 0.577], ["Zr", 0.7472, 0.8774, 0.7878], ["O", 0.1234, 0.1276, 0.471], ["O", 0.4367, 0.1961, 0.8446], ["Ta", 0.2691, 0.903, 0.8969], ["O", 0.5351, 0.1464, 0.6576], ["Ta", 0.3979, 0.3326, 0.5405], ["O", 0.4993, 0.8068, 0.9572], ["O", 0.0724, 0.1244, 0.8162], ["Zr", 0.4372, 0.8285, 0.5386], ["O", 0.1004, 0.9512, 0.8811], ["O", 0.9101, 0.0251, 0.497], ["Zr", 0.2381, 0.5434, 0.7904], ["Zr", 0.746, 0.9722, 0.5211], ["Zr", 0.3771, 0.2709, 0.9057], ["O", 0.5526, 0.6811, 0.885], ["Zr", 0.1098, 0.882, 0.8042], ["O", 0.0956, 0.6399, 0.6723], ["O", 0.1101, 0.1707, 0.6374], ["O", 0.2827, 0.9371, 0.8281], ["O", 0.8313, 0.5916, 0.6992], ["O", 0.1576, 0.7156, 0.777], ["O", 0.7128, 0.2723, 0.9037], ["O", 0.295, 0.0484, 0.6669], ["O", 0.9428, 0.8288, 0.9595], ["O", 0.2026, 0.5329, 0.8578], ["O", 0.4653, 0.1594, 0.9429], ["Ta", 0.9922, 0.9039, 0.6166], ["O", 0.9199, 0.2714, 0.8625], ["O", 0.1353, 0.9199, 0.7409], ["O", 0.9789, 0.4079, 0.6698], ["O", 0.6341, 0.1446, 0.9957], ["O", 0.3462, 0.4512, 0.5748], ["O", 0.4006, 0.3457, 0.9744], ["O", 0.1166, 0.3925, 0.781], ["O", 0.9535, 0.4859, 0.5038], ["O", 0.3836, 0.6276, 0.8176], ["O", 0.3685, 0.4099, 0.7775], ["O", 0.2652, 0.736, 0.8997], ["O", 0.6316, 0.8332, 0.559], ["O", 0.9434, 0.0249, 0.655], ["Zr", 0.0435, 0.1505, 0.8858], ["O", 0.9326, 0.8771, 0.8145], ["Zr", 0.6956, 0.6203, 0.8497], ["O", 0.7851, 0.3824, 0.7464], ["O", 0.6862, 0.8122, 0.7313], ["O", 0.1293, 0.6252, 0.471], ["O", 0.7247, 0.9406, 0.9455], ["O", 0.6295, 0.0314, 0.8632], ["Zr", 0.6003, 0.8714, 0.905], ["Ta", 0.114, 0.5892, 0.91], ["Ta", 0.9516, 0.573, 0.6538], ["O", 0.4883, 0.4943, 0.6503], ["O", 0.995, 0.1841, 0.7214], ["O", 0.0985, 0.9742, 0.577], ["O", 0.2846, 0.5771, 0.7237], ["O", 0.6329, 0.6221, 0.9835], ["O", 0.6204, 0.6317, 0.4674], ["Zr", 0.4182, 0.4516, 0.7082], ["O", 0.7085, 0.5131, 0.5567], ["O", 0.2123, 0.2073, 0.897], ["O", 0.897, 0.7483, 0.6309], ["O", 0.7723, 0.8143, 0.489], ["Zr", 0.212, 0.749, 0.709], ["Zr", 0.7054, 0.214, 0.7396], ["Zr", 0.9418, 0.2428, 0.6504], ["O", 0.4576, 0.4208, 0.8725], ["O", 0.7623, 0.0561, 0.7726], ["O", 0.9618, 0.2408, 0.946], ["O", 0.8082, 0.4311, 0.9707]]}, "definitions": "The barrier for holes is the channel's valence edge less the insulator's, and that for electrons is the insulator's conduction edge less the channel's. By our own rule, the glass's valence edge passes over one filled level for every 20 anions, which in oxides usually puts it 0.2 to 0.7 eV under the highest, and with nitrogen can put it further. Its conduction edge passes over up to as many empty levels that are spread over fewer than ten atoms.", "notes_on_the_results": {"why_null": "On silicon, melts by this potential put the conduction edges of Al₂O₃, AlN and ZrO₂ 0.9 to 1.7 eV below those from internal photoemission. Si₃Ge wasn't compared, but its faces are mostly silicon, so its barriers are left null too where the cations are mostly Al or mostly Zr."}, "run_times": ["r²SCAN and HSE06 on the channel's crystal in our DFT code (8 atoms): 120 s on 16 vCPUs (Intel Xeon).", "melt, quench and vibrations of the glass with PET-MAD, 6 runs (104 atoms): 2,234 to 3,612 s each on 4 vCPUs (AMD EPYC).", "r²SCAN relaxation of the glass in our DFT code, 6 runs (104 atoms): 154 to 640 s each on 16 vCPUs (AMD EPYC, Intel Xeon).", "levels of the glass in our DFT code, once with HSE06 and twice with dielectric-dependent PBE0, 6 runs (104 atoms): 223 to 588 s each on 16 vCPUs (AMD EPYC, Intel Xeon).", "melt and quench of the insulator on the channel with PET-MAD, 10 runs (211 atoms): 660 to 1,141 s each on 16 vCPUs (AMD EPYC, Intel Xeon).", "r²SCAN relaxation of the stack in our DFT code, 10 runs (211 atoms): 143 to 467 s each on 16 vCPUs (Intel Xeon)."]}